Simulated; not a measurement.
{"formula": "Ni7Al12", "space_group": "P-1", "property": "electric field gradients and quadrupole couplings", "method": {"name": "r²SCAN", "program": "our DFT code", "known_error": "In our tests on 74 crystals, 83 quadrupole couplings of various elements lay typically 10% from the measured ones, and within 25% four times in five, though small ones can be far off."}, "notes": ["The gradients are for atoms at rest. Vzz is the tensor's principal value of largest size. A coupling is the size of eQVzz/h, for the isotope's tabulated quadrupole moment Q (Stone, IAEA, INDC(NDS)-0833, 2021). A site's number counts its element's sites in the structure's order.", "The gradient at Ni1, Ni2, Ni3 and Ni4 is less sure than the known error says. In our repeats of gradients over 0.3 × 10²¹ V/m² that passed our other checks, our DFT code's and VASP's sizes differed by over a quarter at 17 of 48 sites of Ni and 12 of 44 of Ir, against 4% of all others."], "caution": "Some of these results are doubtful; see the notes after them.", "values": {"sites": {"Ni1": {"Vzz_1e21_V_per_m2": -3.27, "asymmetry": 0.48, "isotope": "61Ni", "quadrupole_coupling_size_MHz": 12.8, "highest_NQR_line_MHz": 6.65}, "Ni2": {"Vzz_1e21_V_per_m2": -1.44, "asymmetry": 0.73, "isotope": "61Ni", "quadrupole_coupling_size_MHz": 5.65, "highest_NQR_line_MHz": 3.07}, "Ni3": {"Vzz_1e21_V_per_m2": 2.6, "asymmetry": 0.39, "isotope": "61Ni", "quadrupole_coupling_size_MHz": 10.2, "highest_NQR_line_MHz": 5.22}, "Ni4": {"Vzz_1e21_V_per_m2": 1.33, "asymmetry": 0.98, "isotope": "61Ni", "quadrupole_coupling_size_MHz": 5.22, "highest_NQR_line_MHz": 3.0}, "Al1": {"Vzz_1e21_V_per_m2": 3.22, "asymmetry": 0.31, "Vzz_axis": "at 83° to its shortest bond (to Ni)", "isotope": "27Al", "quadrupole_coupling_size_MHz": 11.4, "highest_NQR_line_MHz": 3.36}, "Al2": {"Vzz_1e21_V_per_m2": 3.16, "asymmetry": 0.69, "Vzz_axis": "at 80° to its shortest bond (to Ni)", "isotope": "27Al", "quadrupole_coupling_size_MHz": 11.2, "highest_NQR_line_MHz": 3.12}, "Al3": {"Vzz_1e21_V_per_m2": 2.67, "asymmetry": 0.31, "Vzz_axis": "at 81° to its shortest bond (to Ni)", "isotope": "27Al", "quadrupole_coupling_size_MHz": 9.48, "highest_NQR_line_MHz": 2.79}, "Al4": {"Vzz_1e21_V_per_m2": -2.75, "asymmetry": 0.99, "isotope": "27Al", "quadrupole_coupling_size_MHz": 9.76, "highest_NQR_line_MHz": 2.59}, "Al5": {"Vzz_1e21_V_per_m2": -3.58, "asymmetry": 0.63, "Vzz_axis": "at 19° to its shortest bond (to Ni)", "isotope": "27Al", "quadrupole_coupling_size_MHz": 12.7, "highest_NQR_line_MHz": 3.57}, "Al6": {"Vzz_1e21_V_per_m2": 2.16, "asymmetry": 0.58, "Vzz_axis": "at 57° to its shortest bond (to Ni)", "isotope": "27Al", "quadrupole_coupling_size_MHz": 7.64, "highest_NQR_line_MHz": 2.17}}}, "structure": {"cell": {"a": 4.733, "b": 6.304, "c": 8.616, "alpha": 88.57, "beta": 75.93, "gamma": 83.51}, "sites": [["Ni", "1a", 0, 0, 0], ["Ni", "2i", 0.1076, 0.3603, 0.1136], ["Ni", "2i", 0.2208, 0.5222, 0.5937], ["Ni", "2i", 0.4324, 0.8521, 0.4125], ["Al", "2i", 0.1085, 0.1869, 0.4982], ["Al", "2i", 0.1935, 0.2887, 0.8243], ["Al", "2i", 0.2578, 0.8633, 0.705], ["Al", "2i", 0.3077, 0.5277, 0.3065], ["Al", "2i", 0.3191, 1.0026, 0.1755], ["Al", "2i", 0.345, 0.6712, 0.975]], "relaxed_in": "r²SCAN", "starting_structure": "a guess, made by putting other elements into another crystal's structure, and relaxing or resizing it with learned potentials"}, "ground_state": {"method": "r²SCAN", "program": "our DFT code", "energy_above_hull_meV_per_atom": 54, "magnetic_order": "none"}, "notes_on_the_results": {"notes": ["By Löwdin's projections, Al1's p orbital along the axis of Vzz holds 0.65 electrons, and the two across it 0.84 each on average; Al2's p orbital along the axis of Vzz holds 0.64 electrons, and the two across it 0.84 each on average; Al5's p orbital along the axis of Vzz holds 0.88 electrons, and the two across it 0.68 each on average. These counts move charge from anions to cations, so they compare only between sites with like neighbours, and to about 0.03 electron. In our tests such counts followed large changes of a gradient, but not always those of about 10%.", "At Ni1, Ni2, Ni3 and Ni4, a coarser mesh of k-points may change the gradient by up to a quarter, or by 0.04 × 10²¹ V/m² where it is small.", "Where the asymmetry is near 1, Vzz's sign and axis say little."]}, "run_times": {"this_property": ["Our DFT code, r²SCAN single point with electric field gradients, 2 runs (19 atoms): 29 s (384 k-points) and 61 s (840 k-points) on 16 vCPUs (AMD EPYC).", "Our DFT code, r²SCAN single point (19 atoms, 384 k-points): 39 s on 16 vCPUs (AMD EPYC).", "Together these used 34 vCPU-minutes."]}}